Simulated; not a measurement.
{"formula": "LaP5", "space_group": "P2_1/m", "property": "elastic stiffness", "method": {"name": "r²SCAN, from the stresses under strains of about 1% with the atoms relaxed, at 0 K", "program": "dft", "known_error": "In our tests of r²SCAN on semiconductors and insulators without moments, the bulk modulus was typically 6% from the measured one (167 crystals), and the shear modulus 4%, mostly too high (57)."}, "notes": ["The constants are the independent ones, in Voigt's notation, with x along a and y in the plane of a and b.", "The first three moduli are a polycrystal's, as Hill's means of Reuss's and Voigt's bounds, and they give the sound speeds and the Debye temperature. The hydrostatic bulk modulus is a single crystal's, in the limit of zero pressure. The minimum conductivity is Cahill's estimate of what vibrations alone would carry in the same solid fully disordered, at high temperature, and isn't the crystal's.", "An elastically stable crystal can still have unstable vibrations."], "caution": "Some of these results are doubtful; see the notes after them.", "structure": {"cell": {"a": 5.575, "b": 9.707, "c": 10.023, "beta": 104.26}, "sites": [["La", "2e", 0.1183, 0.25, 0.473], ["La", "2e", 0.1465, 0.25, 0.9951], ["P", "2e", 0.5623, 0.25, 0.344], ["P", "2e", 0.588, 0.25, 0.8557], ["P", "4f", 0.0848, 0.5337, 0.842], ["P", "4f", 0.1293, 0.5409, 0.361], ["P", "4f", 0.444, 0.5846, 0.8089], ["P", "4f", 0.4719, 0.5933, 0.3095]], "relaxed_in": "r²SCAN", "starting_structure": "a calculated one from the Materials Project"}, "values": {"bulk_modulus_GPa": 39.6, "shear_modulus_GPa": 26.0, "young_modulus_GPa": 64.0, "poisson_ratio": 0.23, "elastically_stable": true, "elastic_constants_GPa": {"C11": 132, "C12": 37.3, "C13": 35.6, "C22": 157, "C23": 25.7, "C33": 34.8, "C44": 27.9, "C55": 34.4, "C66": 32.0, "C15": -9.7, "C25": -9.0, "C35": -21.0, "C46": -11.3}, "density_g_per_cm3": 3.71, "hydrostatic_bulk_modulus_GPa": 21.4, "bulk_modulus_bounds_GPa": [21.4, 57.8], "shear_modulus_bounds_GPa": [18.1, 33.8], "universal_anisotropy_index": 6.0, "bulk_over_shear_modulus": 1.52, "young_moduli_along_x_y_z_GPa": [88.3, 135, 14.1], "linear_compressibilities_along_x_y_z_per_TPa": [-4.02, 0.81, 50.2], "longitudinal_sound_speed_km_per_s": 4.47, "transverse_sound_speed_km_per_s": 2.65, "mean_sound_speed_km_per_s": 2.93, "debye_temperature_K": 312, "minimum_lattice_thermal_conductivity_W_per_m_K": 0.69}, "ground_state": {"method": "r²SCAN", "program": "dft", "energy_above_hull_meV_per_atom": 0, "magnetic_order": "none"}, "notes_on_the_results": {"notes": ["The crystal is so anisotropic that its polycrystal's moduli are only a rough guide.", "The remaining notes are on the crystal's structure and ground state.", "In r²SCAN, a gap as narrow as this crystal's is often half the real one, or less."]}, "run_times": {"this_property": ["r²SCAN relaxation in a fixed cell for the elastic constants, 9 runs (24 atoms, 396 k-points): from 94 s (3 steps) to 7.7 min (9 steps) on 16 vCPUs (AMD EPYC), summing to 45 min.", "r²SCAN single point for the elastic constants (24 atoms, 396 k-points): 47 s on 16 vCPUs (AMD EPYC).", "Together these used 12 vCPU-hours."]}}